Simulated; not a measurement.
{"formula": "YScAg2Ge2", "space_group": "P3m1", "property": "plasma frequency and Fermi velocity", "method": {"name": "r²SCAN", "program": "The DFT code and BoltzTraP2 26.3.1", "known_error": "In our tests on 28 metals, its plasma frequencies missed the measured ones by 13% in the median and were mostly too high, most of all in the magnets Fe and FeSn, at 1.7 and 2.6 times the measured."}, "notes": ["BoltzTraP2 interpolated the bands from 523 irreducible k-points. The sums over the Fermi surface are at 300 K, without spin–orbit coupling. The plasma frequency is Drude's, unscreened. All electrons are taken to have one mean free path λ, which isn't calculated. Correlations that make electrons heavier are left out."], "caution": "Some of these results are doubtful; see the notes after them.", "structure": {"cell": {"a": 4.405, "c": 7.11}, "sites": [["Y", "1a", 0, 0, 0], ["Sc", "1a", 0, 0, 0.4994], ["Ag", "1b", "1/3", "2/3", 0.3055], ["Ag", "1c", "2/3", "1/3", 0.7718], ["Ge", "1b", "1/3", "2/3", 0.6935], ["Ge", "1c", "2/3", "1/3", 0.2104]], "relaxed_in": "r²SCAN", "starting_structure": "a calculated one from the Open Quantum Materials Database"}, "values": {"plasma_frequency_eV": 1.45, "rms_fermi_velocity_1e5_m_per_s": 3.62, "resistivity_times_mean_free_path_1e-16_ohm_m2": 98.5, "lowest_plasma_frequency_eV": 1.02, "highest_plasma_frequency_eV": 1.62, "resistivity_times_mean_free_path_along_best_axis_1e-16_ohm_m2": 82.1, "resistivity_times_mean_free_path_along_worst_axis_1e-16_ohm_m2": 164}, "ground_state": {"method": "r²SCAN", "program": "dft", "energy_above_hull_meV_per_atom": 58, "magnetic_order": "none"}, "notes_on_the_results": {"notes": ["The plasma frequency is 1.62 eV in the ab plane and 1.02 along c, with a root mean square of 1.45. On their own k-mesh, these sums have 0.12 states per eV and atom at the Fermi level.", "The resistivity times λ is 82.1 × 10⁻¹⁶ Ω m² in the ab plane and 164 along c, with a harmonic mean of 98.5.", "In this method it has few carriers, whose number rests on a slight overlap of the bands, so these figures are only rough."]}, "run_times": {"this_property": ["r²SCAN single point with band energies, 2 runs (6 atoms, 450 k-points): 20 s (bands at 82 k-points) and 33 s (bands at 238 k-points) on 4 vCPUs (AMD EPYC).", "r²SCAN single point with band energies, 3 runs (6 atoms, 450 k-points): from 14 s to 24 s (both of those: bands at 320 k-points) on 16 vCPUs (AMD EPYC), summing to 53 s.", "BoltzTraP2, band interpolation and Boltzmann transport, 3 runs (6 atoms, 4 bands): from 3 s (82 irreducible k-points) to 3 s (523 irreducible k-points) on 4 vCPUs (AMD EPYC), summing to 9 s.", "Together these used 18 vCPU-minutes."]}}